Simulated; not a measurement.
{"formula": "Ti3CrNi12", "space_group": "P4/mmm", "property": "plasma frequency and Fermi velocity", "method": {"name": "r²SCAN", "program": "The DFT code and BoltzTraP2 26.3.1", "known_error": "In our tests on 28 metals, its plasma frequencies missed the measured ones by 13% in the median and were mostly too high, most of all in the magnets Fe and FeSn, at 1.7 and 2.6 times the measured."}, "notes": ["BoltzTraP2 interpolated the bands from 735 irreducible k-points. The sums over the Fermi surface are at 300 K, without spin–orbit coupling. The plasma frequency is Drude's, unscreened. All electrons are taken to have one mean free path λ, which isn't calculated. Correlations that make electrons heavier are left out.", "These are the figures of the magnetic order that is given, and can change much with that order.", "The remaining notes are on the crystal's structure and ground state.", "r²SCAN puts the magnetic metals Cr, Fe and Co too low in energy beside many of their compounds, so one that has been made can seem unstable, most of all where that element is among its competing phases.", "r²SCAN can give a metal moments that are too large, or that the real one lacks, and can choose the wrong order."], "caution": "The crystal's structure or ground state is in some doubt; see the notes after the results.", "values": {"plasma_frequency_eV": 2.4, "rms_fermi_velocity_1e5_m_per_s": 1.89, "resistivity_times_mean_free_path_1e-16_ohm_m2": 28.4, "lowest_plasma_frequency_eV": 1.99, "highest_plasma_frequency_eV": 2.58, "resistivity_times_mean_free_path_along_best_axis_1e-16_ohm_m2": 21.9, "resistivity_times_mean_free_path_along_worst_axis_1e-16_ohm_m2": 71.3, "spin_polarisation_of_current_percent": -24}, "structure": {"cell": {"a": 3.562, "c": 14.256}, "sites": [["Ti", "1a", 0, 0, 0], ["Ti", "2g", 0, 0, 0.2524], ["Cr", "1b", 0, 0, 0.5], ["Ni", "1c", 0.5, 0.5, 0], ["Ni", "1d", 0.5, 0.5, 0.5], ["Ni", "2h", 0.5, 0.5, 0.2502], ["Ni", "4i", 0, 0.5, 0.1251], ["Ni", "4i", 0, 0.5, 0.3757]], "relaxed_in": "r²SCAN", "starting_structure": "a calculated one from the Alexandria database"}, "ground_state": {"method": "r²SCAN", "program": "dft", "energy_above_hull_meV_per_atom": 23, "magnetic_order": "ferromagnetic", "kind_of_order_is_decided_in_this_method": false}, "notes_on_the_results": {"notes": ["The plasma frequency is 2.58 eV in the ab plane and 1.99 along c, with a root mean square of 2.40.", "The resistivity times λ is 21.9 × 10⁻¹⁶ Ω m² in the ab plane and 71.3 along c, with a harmonic mean of 28.4.", "The mean plasma frequency is 1.47 eV for the majority spin and 1.89 eV for the minority spin, which add in squares. In these sums the two spins have 0.67 and 0.03 states per eV and atom, with root-mean-square velocities of 1.19 and 7.74 × 10⁵ m/s. With one relaxation time, the current's spin polarisation is 24%, in favour of the minority spin.", "The remaining notes are on the crystal's structure and ground state.", "The magnetic order is undecided, since the lowest states are too close to rank with confidence."]}, "run_times": {"this_property": ["r²SCAN single point with band energies, 12 runs (16 atoms, 1,352 k-points, spin-polarised): from 42 s (bands at 160 k-points) to 2.5 min (bands at 56 k-points) on 16 vCPUs, summing to 15 min.", "BoltzTraP2, band interpolation and Boltzmann transport, 4 runs (16 atoms, 27 bands): from 10 s (56 irreducible k-points) to 16 s (735 irreducible k-points) on 4 vCPUs (Intel Xeon), summing to 48 s.", "Together these used 4.1 vCPU-hours."]}}